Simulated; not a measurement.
{"material": "amorphous Ge₆Se₅₇Te₃₇", "nominal_atomic_percent": {"Ge": 6.0, "Se": 57.0, "Te": 37.0}, "how_its_cells_were_made": "A learned potential (a NEP) cooled 6 melts of about 100 atoms (starting temperature 1200 K) at 0.7 K/ps, under 0.3 GPa, and another, PET-MAD, annealed them. VASP, in r²SCAN+rVV10 without spin, then relaxed each glass's atoms and volume at 0 K. The melts were cooled under a load, which was chosen to bring six trial glasses near their measured densities. So fast a quench leaves more disorder than a real glass has, and the composition may really crystallise or unmix.", "cell": "Number 3 of 5. One cell's values scatter about the glass's.", "atoms_in_the_cell": {"Ge": 6, "Se": 57, "Te": 37}, "structure": {"method": "A learned potential's quench, last relaxed in r²SCAN+rVV10 by our DFT code.", "cubic_cell_side_angstrom": 14.747, "positions_angstrom": {"Ge": [[2.62, 11.58, 11.78], [11.79, 10.6, 6.19], [8.75, 14.34, 12.85], [3.8, 3.63, 1.09], [2.77, 11.11, 8.37], [4.09, 8.93, 13.67]], "Se": [[10.6, 9.84, 9.18], [7.99, 0.82, 5.95], [5.67, 5.51, 9.65], [1.63, 4.84, 10.67], [5.96, 8.4, 0.33], [12.76, 8.5, 6.54], [3.92, 8.16, 5.27], [0.75, 5.01, 6.57], [2.08, 4.85, 0.1], [3.79, 11.62, 6.25], [8.62, 8.57, 6.12], [1.75, 6.66, 2.79], [11.45, 8.66, 3.01], [1.64, 6.78, 7.82], [6.49, 0.09, 13.47], [9.46, 10.68, 5.48], [5.52, 4.65, 14.62], [0.4, 10.9, 8.0], [4.45, 2.42, 11.36], [4.73, 11.04, 12.67], [11.69, 11.74, 8.31], [12.35, 11.69, 1.08], [1.31, 12.7, 13.47], [1.38, 9.63, 11.16], [1.03, 11.61, 2.58], [10.25, 1.49, 13.01], [1.26, 14.58, 5.72], [3.73, 3.63, 3.47], [12.28, 0.67, 9.91], [9.19, 13.09, 10.89], [9.34, 13.01, 14.71], [5.7, 8.82, 7.96], [11.44, 5.67, 5.91], [5.13, 0.17, 11.55], [14.5, 11.1, 10.25], [7.03, 8.19, 4.37], [12.92, 14.0, 11.63], [13.33, 9.56, 13.1], [12.87, 12.12, 4.66], [3.68, 9.04, 9.21], [3.98, 7.11, 12.24], [1.7, 2.16, 6.2], [7.22, 5.94, 3.81], [5.93, 11.97, 9.75], [10.35, 14.48, 3.02], [0.44, 11.64, 4.88], [11.88, 8.03, 12.07], [9.4, 9.64, 1.92], [2.82, 13.01, 9.86], [0.11, 13.77, 2.0], [13.59, 0.04, 7.96], [13.31, 6.46, 0.4], [5.6, 0.37, 2.11], [6.22, 11.37, 3.07], [1.79, 8.53, 6.13], [9.26, 6.56, 10.58], [2.1, 9.41, 0.13]], "Te": [[1.09, 2.62, 13.8], [13.17, 2.2, 1.02], [10.54, 4.37, 10.1], [6.33, 3.06, 9.59], [12.49, 8.12, 9.37], [4.28, 13.01, 2.78], [14.49, 3.51, 3.02], [13.3, 9.04, 1.24], [7.26, 9.84, 9.71], [9.84, 8.74, 14.32], [3.06, 8.83, 2.62], [6.94, 10.72, 0.7], [10.22, 14.42, 5.59], [10.62, 2.16, 2.31], [1.85, 0.56, 3.01], [12.08, 1.75, 6.68], [8.14, 4.75, 7.46], [2.67, 2.18, 8.57], [9.83, 3.71, 5.45], [0.66, 0.03, 12.14], [6.71, 13.19, 7.64], [12.56, 4.18, 12.08], [0.27, 2.81, 9.91], [6.81, 6.51, 11.74], [14.57, 7.61, 4.19], [12.68, 5.7, 2.73], [7.81, 3.69, 0.73], [5.86, 2.23, 4.09], [3.23, 1.15, 0.33], [3.86, 14.12, 6.65], [8.76, 14.69, 8.9], [9.09, 6.05, 1.34], [14.33, 6.2, 11.63], [8.77, 3.52, 12.75], [13.18, 4.61, 7.66], [5.87, 4.82, 5.86], [11.22, 11.33, 13.63]]}}, "density": {"method": "The volume that VASP's r²SCAN+rVV10 gave after the learned potential's quench.", "known_error": "It was about 4% under the measured density in 32 chalcogenide glasses and films.", "g_per_cm3": 5.0}, "thermal_conductivity": {"method": "Calculated by the harmonic theory of Allen and Feldman, in r²SCAN+rVV10 without spin, by our plane-wave PAW DFT code. That relaxed the cell's atoms again at its volume, to 0.003 eV/Å, and found its force constants by perturbation theory, at 300 eV and Γ. They were interpolated to 4×4×4 wavevectors. The long-ranged forces of the Born charges are left out in this cell, where the filled and empty levels at that k-point, which may be a defect's, lie within 0.5 eV, and the levels there are smeared by 0.05 eV. A mode's diffusivity sums its couplings to the others by the heat flux, and we gave that sum's delta function a Gaussian's standard deviation of 0.31 meV, which is four spacings of the lower half of the modes. The modes have Bose–Einstein statistics, and the structure is frozen at every temperature. Anharmonicity, the long free paths of sound waves, any electrons' heat and a film's interfaces are left out.", "known_error": "It usually reads low, and it failed its check on changes. For about 35 chalcogenide glasses and films at room temperature, it gave a median of about 0.75 of the measured value, and 0.6 to 1.15 for eight in ten. Most bulk selenides read about 0.7, as did Ge₂Sb₂Te₅, the best-measured film, while one laboratory's films and two Te-rich glasses mostly read high. It followed the changes among bulk Ge–Ga–Se glasses, but among like tellurides it did worse than assuming none. Other temperatures are unchecked, and many such glasses soften or crystallise below 600 K.", "cautions": ["Some of these results are doubtful; see the notes after them."], "at_300_k_w_per_m_k": 0.151, "along_x_y_and_z_at_300_k_w_per_m_k": [0.145, 0.132, 0.177], "by_temperature_w_per_m_k": {"100 K": 0.143, "150 K": 0.148, "200 K": 0.15, "250 K": 0.151, "300 K": 0.151, "400 K": 0.152, "500 K": 0.152, "600 K": 0.152}, "notes_on_the_results": {"cautions": ["In this cell, some interpolated modes away from Γ are imaginary, and are left out.", "In this cell, halving or doubling the Gaussian changes the value at 300 K by 28%.", "In this cell, halving or doubling the Gaussian changes the value at 100 K by 30%."]}}, "notes_on_the_results": {"remarks": ["One melt gave no relaxation. The relaxation stalled."]}, "run_times": ["r²SCAN+rVV10 relaxation, perturbation theory and Allen–Feldman sums in our DFT code (100 atoms): 1,226 s on 16 vCPUs (AMD EPYC)."]}